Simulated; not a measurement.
{"formula": "Zr2CoCuGe2", "space_group": "P3m1", "property": "orbital make-up of the electronic states", "method": {"name": "r²SCAN, with Löwdin's projections of the states", "program": "our DFT code", "known_error": "In our tests on 61 crystals, our DFT code and VASP agreed within 0.05 eV on a centre and 1 point on a share nine times in ten, but another choice of orbitals often changes a share by 10 to 60% of itself, and typically moves a centre by 0.1 eV, or by 0.3 for an early metal's d and 0.7 for a metal's p."}, "notes": ["Our DFT code projects the states on free atoms' orbitals, made orthogonal by Löwdin's method, and our own script averages over energy, so counts and shares are approximate.", "A shell's centre is the mean energy of the middle 80% of its filled states, over all its element's atoms, and its marks are the means around their 10% and 90% points. Its count includes its share of the bonds, so a formally empty shell has one too.", "Energies are from the Fermi level, and states are counted down to −12 eV, or −17 for Zr 4d, Ge 4s and Ge 4p. A shell may have gaps between its marks, so its centre is a mean and needn't be a level. Weight in a distant band can pull a mark far out, and the centre too.", "Densities of states are of both spins, and are converged to about 5%, except beside narrow peaks and in dips. Those at the Fermi level are averaged over about 0.1 eV, so beside a steep edge they take in its tail.", "The rest of the states lies in shells that aren't named, such as most elements' outer s, or in no orbital, as between the atoms. Most metals' empty p shells aren't projected on, so their neighbours' counts and shares take in part of that weight.", "The remaining notes are on the crystal's structure and ground state.", "r²SCAN puts the magnetic metals Cr, Fe and Co too low in energy beside many of their compounds, so one that has been made can seem unstable, most of all where that element is among its competing phases."], "caution": "The crystal's structure or ground state is in some doubt; see the notes after the results.", "values": {"filled_shells": {"Zr 4d": {"electrons_per_atom": 3.2, "centre_eV": -2.96, "lower_mark_eV": -7.0, "upper_mark_eV": -1.1}, "Co 3d": {"electrons_per_atom": 7.9, "centre_eV": -2.08, "lower_mark_eV": -3.7, "upper_mark_eV": -1.2}, "Cu 3d": {"electrons_per_atom": 9.7, "centre_eV": -4.22, "lower_mark_eV": -5.1, "upper_mark_eV": -2.9}, "Ge 4s": {"electrons_per_atom": 1.4, "centre_eV": -9.84, "lower_mark_eV": -10.8, "upper_mark_eV": -6.5}, "Ge 4p": {"electrons_per_atom": 3.2, "centre_eV": -3.76, "lower_mark_eV": -5.8, "upper_mark_eV": -1.5}}, "states_at_the_fermi_level_per_eV_per_atom": null, "mean_states_per_eV_per_atom_in_ranges_from_the_fermi_level": {"−1.5 to 0 eV": 0.49, "−0.3 to 0 eV": 0.028, "0 to 0.3 eV": 0.68, "0 to 1.5 eV": 0.62}, "shares_at_the_fermi_level_percent": {"Zr 4d": 44, "Co 3d": 38, "Ge 4p": 10, "Cu 3d": 2, "Ge 4s": 1, "the rest": 4}, "states_at_the_fermi_level_per_eV_per_atom_of_its_element": null}, "structure": {"cell": {"a": 4.109, "c": 6.583}, "sites": [["Zr", "1a", 0, 0, 0], ["Zr", "1a", 0, 0, 0.4824], ["Co", "1b", "1/3", "2/3", 0.155], ["Cu", "1c", "2/3", "1/3", 0.6763], ["Ge", "1b", "1/3", "2/3", 0.7625], ["Ge", "1c", "2/3", "1/3", 0.25]], "relaxed_in": "r²SCAN", "starting_structure": "a calculated one, made by putting other elements into a structure from the Materials Project or the Crystallography Open Database and relaxing it with the learned potential PET-OMat"}, "ground_state": {"method": "r²SCAN", "program": "our DFT code", "energy_above_hull_meV_per_atom": 14, "magnetic_order": "none"}, "notes_on_the_results": {"notes": ["No value is given for the states at the Fermi level, since the states vary too steeply with energy there for an average to describe them.", "Within 1.5 eV of the Fermi level the density of states, per eV and atom and averaged over about 0.1 eV, is highest (1.30) at −1.40 eV. It stays above half of that from −2.78 to −1.02 eV, which reaches beyond those 1.5 eV. Within 1.5 eV of the Fermi level it is lowest (0.031) at −0.20 eV.", "The remaining notes are on the crystal's structure and ground state.", "The ground state's bands, in r²SCAN, touch or overlap only slightly, and that functional can close a real gap."]}, "run_times": {"this_property": ["Our DFT code, r²SCAN single point with density of states (6 atoms, 600 k-points, 3,240-point k-mesh for the density of states): 23 s on 16 vCPUs (AMD EPYC)."]}}